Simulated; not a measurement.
{"formula": "BaCa2MgRh", "space_group": "P4/mmm", "property": "Bader charges", "method": {"name": "r²SCAN, with Bader's analysis of the density", "program": "our DFT code", "known_error": "In our tests on over 100 crystals, our DFT code's and VASP's mean charges of an element differed by 0.01 e in the median, and by about 0.3 e at most, in perchlorates, where our DFT code's match a calculation with all the electrons."}, "notes": ["A Bader charge is not an oxidation state: in a salt it's usually smaller, and in an alloy it also counts how the atoms share the space.", "Our own script averages the atoms' charges, and gives any maximum of the density on a bond between two like atoms of a non-metal or metalloid to those atoms.", "Electrons between the atoms, as in an electride, count as an atom's unless the density has a maximum there.", "The remaining notes are on the crystal's structure and ground state.", "r²SCAN can give a metal moments that are too large, or that the real one lacks, and can choose the wrong order."], "caution": "The crystal's structure or ground state is in some doubt; see the notes after the results.", "values": {"mean_charges_e": {"Ba": 0.76, "Ca": 1.1, "Mg": 0.87, "Rh": -3.79}, "mean_basin_volumes_Å3": {"Ba": 39.7, "Ca": 19.5, "Mg": 18.8, "Rh": 66.2}, "electrons_outside_the_atoms_per_formula_unit": 0.05}, "structure": {"cell": {"a": 5.54, "c": 5.364}, "sites": [["Ba", "1a", 0, 0, 0], ["Ca", "2e", 0, 0.5, 0.5], ["Mg", "1c", 0.5, 0.5, 0], ["Rh", "1d", 0.5, 0.5, 0.5]], "relaxed_in": "r²SCAN", "starting_structure": "a calculated one from the Alexandria database"}, "ground_state": {"method": "r²SCAN", "program": "our DFT code", "energy_above_hull_meV_per_atom": 59, "magnetic_order": "ferromagnetic", "kind_of_order_is_decided_in_this_method": false}, "notes_on_the_results": {"notes": ["The density has maxima away from the nuclei, whose 0.05 electrons per formula unit belong to no atom.", "The remaining notes are on the crystal's structure and ground state.", "The magnetic order is undecided, since the lowest states are too close to rank with confidence."]}, "run_times": {"this_property": ["Our DFT code, r²SCAN single point with Bader charges, 2 runs (5 atoms, 588 k-points, spin-polarised): 59 to 79 s each on 4 vCPUs (AMD EPYC)."]}}